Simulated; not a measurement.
{"property": "migration barrier of a dopant or an impurity", "host": "Al2O3", "host_structure": "corundum", "guest": "H", "defect": "interstitial H", "charge": -1, "unpaired_electrons": 0, "choice_of_charge": "A rough first look in r²SCAN tried the charges +1 and −1. This one was taken as the lowest of those over part of the gap. It needn't be the stable one at a given Fermi level.", "definition": "The highest point of the lowest path that was found on which the guest can travel without end in at least one direction, counted from the defect's lowest form (a form is a relaxed local minimum), at a fixed charge and spin. As for diffusion in equilibrium, the path needn't pass through that form, though a guest that starts there has to get out of it first. The guest may take a host atom's site while that atom stays beside it (within 3.3 Å for the lowest form, unless the path has a lower one, and about 4.7 Å on the way, or 0.3 Å more in the larger cell). It leaves out the energy to form the defect, and any trapping at others.", "method": "Plane-wave PAW DFT in our DFT code, on the host's r²SCAN lattice, with the supercell fixed and all atoms free. Forms were relaxed from many starts and joined by climbing-image elastic bands, in r²SCAN at 420 eV, in 80 sites with one mean-value k-point. The search then went on from its low forms and hops in 270 sites with the Γ point. In all it took 62 relaxations and 32 bands in r²SCAN. r²SCAN's barrier is from single points on the deciding structures, at 520 eV with one mean-value k-point. HSE06's adds to each of those the change from r²SCAN to HSE06 in the 80-site cell, where both relaxed the forms and the bands. HSE06 had no search of its own. The barrier has no spin polarisation. Single points at 420 eV, with the searches' k-points, then tested the lowest form and the highest saddle against r²SCAN's triplet and, if that lay under 2.5 eV above, against a start with opposite spins. Warnings about magnetism can come from those. A charged cell has a uniform background, and no correction, which would nearly cancel in a barrier. There is no zero-point, thermal, spin–orbit or added dispersion term.", "known_errors": "Against measured barriers of interstitials, r²SCAN missed 13 in covalent semiconductors, mostly silicon, by 0.11 eV on average (at worst 0.75 too low); 5 of H, Li and He in TiO₂, SnO₂ and In₂O₃ by 0.42 eV on average (at worst 1.15 too low); and 10 loosely measured ones, most in nitrides, by 0.43 eV on average (at worst 1.15 too low). HSE06 did about as well. None was of a halogen or in HfO₂, ZrO₂ or Al₂O₃, and a measured barrier can include trapping or be along a harder direction. The search can miss a lower form or path. A second one, with other random starts and twice the effort, moved 3 of 97 barriers by over 0.1 eV. VASP, on the same structures, came within 0.02 eV of 18 r²SCAN barriers of closed-shell defects in hosts with a gap, on average, and 0.11 at worst.", "migration_barrier_eV": {"r2SCAN": 1.46, "HSE06": 1.4}, "r2SCAN_barrier_is_for_travel": "in all three dimensions", "directions": {"about": "These are r²SCAN's as relaxed, and those by extent count from form A. Directions and planes are in the conventional cell, and stand for their equivalents, which together may span more dimensions than one path does. All but the lowest had a lighter search, and so are upper bounds.", "r2SCAN_barriers_by_extent_of_travel_eV": {"in all three dimensions": 1.46}}, "path": {"about": "Structures and energies here are r²SCAN's as relaxed, before the final single points, and energies count from form A. A letter stands for all of a form's copies by symmetry, and a hop may be taken either way. Up to five of the lowest forms are listed, with those on the path. Other atoms than those named may lie well off their sites.", "forms": {"A": {"r2SCAN_energy_eV": 0.0, "is": "H between the sites. Nearest to the guest are 2 Al at 1.64 Å."}, "B": {"r2SCAN_energy_eV": 1.25, "is": "H between the sites. Nearest to the guest are 1 Al at 1.56 Å, 1 Al at 1.77 Å and 2 O at 1.88 to 1.98 Å."}, "C": {"r2SCAN_energy_eV": 1.99, "is": "H 0.6 Å from a site of Al, with a displaced Al atom 1.4 Å from it. Nearest to the guest are 1 Al at 1.42 Å, 1 Al at 1.81 Å and 3 O at 1.96 Å."}}, "hops": [{"hop": 1, "between": ["A", "A"], "largest_moves": "H by 3.5 Å", "r2SCAN_energies_along_it_eV": [0.0, 0.45, 1.0, 1.26, 1.46, 1.26, 0.99, 0.45, 0.0], "is_the_highest": true}], "a_sequence_of_hops_that_repeats": [1], "at_the_highest_saddle": "Nearest to the guest are 2 Al at 1.56 Å and 3 O at 1.88 Å."}, "r2SCAN_as_relaxed_by_sites_in_the_supercell_eV": {"80": 1.45, "270": 1.46, "80, for the larger cell's form and saddle": 1.45}, "structures": {"about": "The cells are the host's r²SCAN ones. The atoms are those within 4.5 Å of the guest, in Å from it, as r²SCAN relaxed them. The saddle needn't lie beside the lowest form.", "space_group": "R-3c (167)", "conventional_cell_ang": [[4.759, 0.0, 0.0], [-2.379, 4.121, 0.0], [0.0, 0.0, 12.995]], "supercell_ang": [[-7.138, -12.364, 0.0], [-7.138, 12.364, 0.0], [0.0, -8.242, -12.995]], "lowest_form": ["H 0.00 0.00 0.00", "Al 0.00 0.00 -1.64", "Al 0.00 0.00 1.64", "O 1.80 0.10 1.13", "O 0.81 1.61 -1.13", "O -0.99 1.50 1.13", "O -0.81 -1.61 1.13", "O 0.99 -1.51 -1.13", "O -1.80 -0.10 -1.13", "Al 2.41 1.39 -0.23", "Al 2.41 -1.40 0.23", "Al 0.00 2.78 0.23", "Al -0.01 -2.78 -0.23", "Al -2.41 1.39 -0.23", "Al -2.41 -1.39 0.23", "O 1.65 2.64 1.08", "O 3.11 -0.11 -1.08", "O 1.46 -2.76 1.08", "O -1.46 2.75 -1.08", "O -3.12 0.11 1.08", "O -1.66 -2.64 -1.08", "O 0.73 1.28 3.23", "O 0.74 -1.27 3.23", "O -1.47 -0.01 3.23", "O 1.47 0.01 -3.23", "O -0.74 1.27 -3.23", "O -0.73 -1.28 -3.23", "Al 2.38 1.37 2.42", "Al 0.01 2.74 -2.42", "Al 2.37 -1.38 -2.42", "Al -0.01 -2.75 2.42", "Al -2.37 1.38 2.42", "Al -2.38 -1.37 -2.42", "O 3.87 1.40 1.09", "O 0.72 4.06 -1.09", "O 3.15 -2.66 -1.09", "O -3.15 2.66 1.09", "O -0.73 -4.06 1.09", "O -3.88 -1.40 -1.09", "O 3.32 2.76 -1.08", "O 4.05 -1.49 1.08", "O -0.73 4.26 1.08", "O 0.73 -4.26 -1.08", "O -4.05 1.49 -1.08", "O -3.32 -2.76 1.08", "Al 0.00 0.00 -4.47", "Al 0.00 0.00 4.47"], "highest_saddle": ["H 0.00 0.00 0.00", "Al -1.37 0.11 0.74", "Al 0.78 -1.14 -0.74", "O -0.57 1.79 0.06", "O 1.83 0.40 -0.06", "O -0.94 -1.63 0.00", "O 0.16 0.08 -2.20", "O -0.01 0.18 2.20", "Al 0.88 1.56 -1.30", "Al 0.91 1.54 1.30", "O -3.10 0.26 -0.02", "O 1.78 -2.55 0.02", "O 1.65 2.86 0.00", "O 0.14 -2.48 -2.17", "O -2.22 -1.12 2.17", "Al -1.52 -2.67 -1.34", "Al -1.55 -2.65 1.34", "Al -1.50 0.16 -3.01", "Al 0.88 -1.22 3.01", "O 2.33 -1.20 -2.17", "O -2.21 1.42 2.17", "Al -1.50 2.98 -0.85", "Al 3.33 0.19 0.85", "O -2.42 -1.24 -2.17", "O 0.14 -2.72 2.17", "O -2.21 1.65 -2.17", "O 2.54 -1.09 2.17", "O -0.03 2.94 -2.19", "O 2.56 1.44 2.19", "O 2.54 1.68 -2.19", "O 0.19 3.04 2.19", "Al 0.89 -1.21 -3.45", "Al -1.49 0.16 3.45", "O -3.06 -2.67 -0.01", "O -0.79 -3.98 0.02", "Al -3.86 -1.24 -0.83", "Al 0.86 -3.96 0.83", "O -3.15 2.81 -0.01", "O 4.01 -1.32 0.01", "Al -3.82 1.52 1.32", "Al 3.23 -2.55 -1.32", "Al -3.85 1.53 -1.33", "Al 3.25 -2.57 1.33", "Al 3.25 0.17 -2.99", "Al -1.48 2.90 2.99", "Al 3.28 2.91 -0.84", "Al 0.88 4.29 0.84"]}, "warnings_in_any_run_including_those_set_aside": {"cutoff_below_recommended": "The cutoff of 420 eV is below the recommended 500 eV.", "neb_end_point": "The last end point is at least 1.231 eV higher than another geometry on the same side of the energy maximum, so the barrier from this end point is underestimated."}, "run_times": ["a first look at one charge, with several r²SCAN relaxations side by side, in our DFT code (81 atoms): 80 s on 16 vCPUs (AMD EPYC).", "a stretch of the search, which is many r²SCAN relaxations and elastic bands, in our DFT code, 2 runs (81 to 271 atoms): 463 to 1,317 s each on 16 vCPUs (AMD EPYC).", "r²SCAN single point, in our DFT code, 2 runs (81 atoms): 8 to 9 s each on 16 vCPUs (AMD EPYC).", "r²SCAN single point, at the higher cutoff and on the finer mesh, in our DFT code, 2 runs (271 atoms): 41 to 42 s each on 16 vCPUs (AMD EPYC).", "relaxations in r²SCAN and then in HSE06, in our DFT code (81 atoms): 37 s on 16 vCPUs (AMD EPYC).", "elastic bands in r²SCAN and then in HSE06, with their ends' relaxations, in our DFT code (81 atoms): 188 s on 16 vCPUs (AMD EPYC).", "HSE06 single point, in our DFT code (81 atoms): 27 s on 16 vCPUs (AMD EPYC).", "r²SCAN single points that test a closed shell against spin-polarised states, in our DFT code, 3 runs (81 to 271 atoms): 33 to 93 s each on 16 vCPUs (AMD EPYC)."]}